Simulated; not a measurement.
{"formula": "In2GaF5", "space_group": "C2/c", "property": "point defect", "of": {"defect": "Zn on Ga's site"}, "method": {"name": "r²SCAN+rVV10 supercell at one k-point, searched from several starting structures in PBEsol, corrected for its size, and set against HSE06's band edges", "program": "VASP 6.6.1, with our DFT code for the band edges and the permittivity, and pydefect 0.10.1 for the correction", "known_error": "Twenty-four acceptors' levels were 0.26 eV from measured ones on average, and mostly too deep, and localised holes were up to 0.8 eV too deep; formation energies were 0.5 eV off for Schottky and Frenkel pairs, nearly all in halides, and a like calculation of neutral oxygen vacancies was 0.8 eV off."}, "notes": ["Charges from +1 to −1 were calculated, in a supercell of 80 atoms whose images lie 10.8 Å apart. There, at one mean-value k-point, away from Γ, VASP relaxed eight defect structures with PBEsol, and then, with r²SCAN+rVV10, the best at each charge that the defect held. A relaxation stops, often at its first step in the second functional, once it is predicted to gain under 4 meV more in the first or 8 meV in the second, and that gain is counted. One that runs out of steps may have up to 50 meV left. The size correction (after Kumagai and Oba) uses a static permittivity of 12 to 40 by axis.", "The remaining notes are on the crystal's structure and ground state.", "The gap of a halide in r²SCAN+rVV10 is typically 25 to 35% too narrow, by our tests."], "caution": "Some of these results are doubtful; see the notes after them.", "structure": {"cell": {"a": 17.785, "b": 4.967, "c": 7.229, "beta": 123.61}, "sites": [["In", "8f", 0.1591, 0.5361, 0.5122], ["Ga", "4a", 0, 0, 0], ["F", "4e", 0, 0.8447, 0.25], ["F", "8f", 0.062, 0.3107, 0.1622], ["F", "8f", 0.111, 0.1574, 0.6039]], "relaxed_in": "r²SCAN+rVV10", "starting_structure": "a calculated one from the Alexandria database"}, "values": {"host_band_gap_eV": 2.91, "stable_charges": [0, -1], "further_charges_may_be_stable": true, "transition_levels": [{"charges": "0/-1", "above_valence_band_eV": 1.04, "below_conduction_band_eV": 1.87, "kind": "hole localised at the defect"}], "formation_energy_with_fermi_level_at_valence_band_top_eV": {"0": 0.86, "-1": 1.9}, "formation_energy_with_fermi_level_in_mid_gap_eV": 0.44, "growth_for_these_energies": {"favours_the_defect": "most", "chemical_potentials_from_elements_at_0_K_eV": {"Zn": -0.27, "Ga": -0.39}, "in_equilibrium_with": ["the phases into which the crystal would decompose, in its place", "elemental In", "solid GaF₃ from the Materials Project", "solid InGaF₆ from Alexandria", "solid ZnF₂ from the Materials Project"]}, "unpaired_electrons": {"0": 1, "-1": 0}, "capture_of_a_carrier": {"charge_before": 0, "captures": "electron", "zero_phonon_line_eV": 1.87, "relaxation_energy_eV": 1.14, "mean_phonon_energy_meV": 32, "huang_rhys_factor": 35.1, "classical_barrier_to_nonradiative_capture_eV": 0.12, "emission_peak_if_radiative_eV": 0.74, "emission_width_at_300_K_eV": 0.61}}, "ground_state": {"method": "r²SCAN+rVV10", "program": "our DFT code", "energy_above_hull_meV_per_atom": 35, "magnetic_order": "none"}, "notes_on_the_results": {"notes": ["Aligned by the mean electrostatic potential, HSE06's valence-band top lies 0.22 eV below r²SCAN+rVV10's, and its conduction-band bottom 0.29 eV above r²SCAN+rVV10's, whose gap is 2.39 eV with the supercell's settings. Unless it is said below, a deep level stays put while those edges move, so its depth changes by that edge's shift.", "At the level (0/−1) the hole is localised on a single In (one with 3 F neighbours). Its energy is taken from the orbital that it empties, in the distorted cell with that orbital filled, since r²SCAN would spread it out, and moves with the valence-band top from r²SCAN to HSE06. It isn't known whether the defect can turn positive, since no starting structure put a second hole into the first one's distortion.", "At a charge of −1, it has 6 F at 1.96 to 2.11 Å, where Ga had 6 F at 1.85 to 1.96 Å. At a charge of 0 the defect has the localised hole. 59% of its orbital is on one In. The In's 3 bonds to F, of 2.35 to 2.46 Å, shorten by between 0.10 and 0.21 Å. The In moves 0.45 Å relative to those neighbours.", "These energies put the crystal 35 meV per atom above its competing phases of other formulas, so it is taken as level with them, which narrows the chemical potentials' range or fixes them.", "At a charge of 0 the defect can capture an electron from the conduction-band bottom, which frees 1.87 eV. The atoms then move, by 6.6 amu^½ Å in mass-weighted distance, and give 1.14 eV to phonons, so the emission peaks at 0.74 eV. Of that relaxation, 0.31 eV is the correction for the cell's size, mostly for the ions' polarisation beyond it. The motion and its forces are only those within the cell. By the forces that set off that motion, the phonons' mean energy is 32 meV, and so the Huang–Rhys factor is 35. That makes the band 0.45 eV wide at half its height in the cold, and 0.61 eV at 300 K. The two states' parabolas cross 0.12 eV up, which is the classical barrier to capture without light. Any error in HSE06's gap passes into these energies. Stiff modes rule the phonons' mean energy, so the Huang–Rhys factor is a lower bound. The electron is taken from its band's edge, though by this method it first traps itself in this crystal, by 0.45 eV, which would lower the zero-phonon line by as much. In our tests in GaN, this method's emission peaks were 0.15 to 0.9 eV too low.", "By this method a hole also traps itself in the perfect crystal, by 0.69 eV, so no more than the rest of its depth binds it to the defect.", "F₂ is taken as no richer than at 1000 K and 1 bar, and all else is at 0 K. With the Fermi level less than 1.01 eV below the conduction-band bottom its energy is below zero, so it would form until it had pushed the Fermi level back.", "Only the nearest neighbours are listed, so longer bonds may be left out. HSE06 often makes so wide a gap too narrow, by a few tenths of an eV or, in the widest, by over 2 eV, so levels may lie further from one edge or both than is given, and one just inside the true gap may be missed. The edges' error also passes into the formation energies of charged states, and of those with a shallow or localised carrier.", "The remaining notes are on the crystal's structure and ground state.", "The crystal's relaxation moved far from the starting structure."]}, "run_times": {"this_property": ["Our DFT code, r²SCAN single point (16 atoms, 50 k-points): 10 s on 4 vCPUs (AMD EPYC).", "Our DFT code, r²SCAN single point (16 atoms, 160 k-points): 9 s on 16 vCPUs (AMD EPYC).", "Our DFT code, r²SCAN single point with band energies (16 atoms, 50 k-points, bands at 102 k-points): 12 s on 16 vCPUs (AMD EPYC).", "Our DFT code, r²SCAN single point with band energies, 2 runs (16 atoms, 50 k-points): 13 s (bands at 17 k-points) and 16 s (bands at 31 k-points) on 4 vCPUs (AMD EPYC).", "Our DFT code, HSE06 single point with band energies (16 atoms, 50 k-points, bands at 4 k-points): 2.8 min on 16 vCPUs (AMD EPYC).", "Our DFT code, r²SCAN single point with band energies (16 atoms, 72 k-points, bands at 4 k-points): 13 s on 4 vCPUs (AMD EPYC).", "Our DFT code, r²SCAN DFPT Γ-point phonons, permittivity and Born charges with their ground state (16 atoms, 72 k-points, further k-points of its own for the field's response): 65 s on 16 vCPUs (AMD EPYC).", "pydefect, finite-size charge corrections, 15 runs: 2 to 5 s each on 4 vCPUs (AMD EPYC), summing to 46 s.", "Its runs, timed or not, include those on the perfect crystal, and any on an element, but not those behind its hull of competing phases."]}}